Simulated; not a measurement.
{"step": "Hacac* → acac* + H*", "abbreviations": {"Hacac": "acetylacetone (enol), C5H8O2", "acac": "acetylacetonate, C5H7O2"}, "face": "ScSi(010)", "about": "Part of a network of reactions for the thermal atomic layer deposition of ScSi on itself. The slab was cut from the crystal at rev-vdW-DF2's lattice (a = 3.975, b = 9.870, c = 3.658 Å), and is 7.6 Å thick, with its lowest 50% of atoms held and Sc and Si outermost. In rev-vdW-DF2 it had the lowest surface energy of 26 endings of 9 low-index faces that aren't polar, each in its smallest cell, at chemical potentials midway between those of the film's equilibria with its two neighbouring solids. In rev-vdW-DF2's tests of this slab with Cl, CO and an adatom, a finer k-mesh than the energies' moved an energy of adsorption by up to 0.01 eV (0.6%), a wider cell (where the site was the same) by 0.007 eV (0.3%), and more held layers by 0.02 eV (1.1%), where the percentages are of those energies' mean size. Its low work function can bring the program's warning of density in the vacuum, but 7.5 Å more vacuum moved the energies of HN(CH₃)₂, CH₃ and Br by at most 0.001 eV (0.1% of their binding).", "method": "Plane-wave PAW DFT in our DFT code. rev-vdW-DF2 made the structures and vibrations, from starts that learned potentials proposed, and r²SCAN+rVV10, optB88-vdW and RPBE are single points on those structures. optB88-vdW is close kin to rev-vdW-DF2, so their agreement shows little, and RPBE has no dispersion, so it binds large fragments too weakly. A star marks what is adsorbed. Each fragment is alone in its cell on a clean face, where a film that grows is crowded and rough. Energies are electronic, with no zero-point energy unless they say so. The slab is Sc32Si32, with its lowest 32 atoms held, in a cell of 1.16 nm² by 25 Å, with a dipole correction. Its k-mesh is 2×2 shifted for structures and 3×3 for energies, which are extrapolated from a Gaussian smearing of 0.2 eV. Each energy had a search for lower electronic states. rev-vdW-DF2's also tested for a magnet, and the other methods have spin only where it found one. Wavenumbers are with the slab held still, so by the reduced mass the stretch of a bond to one of its atoms is too low, by up to about half where that atom is much the lighter. Reactants and products are each at their lowest found, and apart, from runs that aren't among those timed here. Free molecules and solids were relaxed in rev-vdW-DF2 too, in cells and meshes of their own, and each method has one cutoff for them and the slab. Atoms count as bonded within 1.22 times the sum of their covalent radii plus 0.1 Å, and hollows of different stacking aren't told apart.", "search": "The learned potential PET-MAD began 18 scans and 40 guesses with the bonds half made, and refined the lowest, which it also tried at 24 other places. Another learned potential climbed from 32 copies of the lowest tops. DFT tried 3 of the lowest paths, and a lower one may exist. Moves between sites and conformers are taken to be faster than the step. One calculator jumped between all these structures, which is the likely cause of any warning on its trajectory's energy.", "known_errors": ["Against 15 barriers of small molecules on Ru, Rh, Ir and NiAl, derived from measurements (three are those of functionals that match molecular beams, one of them RPBE), the mean absolute error was 0.41 eV (46% of the mean size) in rev-vdW-DF2, 0.50 (55%) in r²SCAN+rVV10, 0.35 (39%) in optB88-vdW and 0.16 (18%) in RPBE. On average rev-vdW-DF2 put the 7 from the gas 0.56 eV (77%) too low, the 5 splittings on the surface 0.29 eV (31%) too low and the 3 recombinations 0.28 eV (22%) too high. In rev-vdW-DF2, 29 differences between them of over 0.2 eV (0.87 on average) were 58% off, and 86% had the right sign. So rev-vdW-DF2 missed our pass mark (0.2 eV and 25%, with differences under 50% off and 85% right in sign). RPBE met it. Trends between faces are barely tested. No measured case had a halogen, a precursor or a large ligand, or was on Mo or a silicide.", "A random 162 steps were searched again on PET-MAD alone, about three times as hard and from another seed. In rev-vdW-DF2 its top was over 0.1 eV lower (about 14% of a typical barrier) in 24, and that much higher in 11. Only 10 of the lower ones were converged saddles that lead to the products, and those were at most 0.5 eV lower.", "As a test of the program alone, VASP made r²SCAN+rVV10 single points on the same structures for 1099 steps of smaller fragments without spin. Its barriers differed from our DFT code's by a mean 0.004 eV (0.6% of their mean size), and by at most 0.03."], "outcome": "The top is a saddle that was converged on DFT's forces, with a negative curvature along its mode. DFT relaxations from its two sides gave the structures before and after it. Those could stop at 0.05 eV/Å, so either may be a shelf and no true minimum.", "top_above_the_reactants_eV": {"rev-vdW-DF2": 0.78, "r²SCAN+rVV10": 0.84, "optB88-vdW": 0.79, "RPBE": 0.7, "range": "0.14 eV, 18% of their mean size (0.06 eV without RPBE)"}, "top_above_the_free_molecule_eV": {"rev-vdW-DF2": -1.97, "r²SCAN+rVV10": -2.08, "optB88-vdW": -2.15, "RPBE": -0.61, "range": "1.54 eV, 90% of their mean size (0.18 eV without RPBE)", "signs": "agree"}, "reaction_energy_eV": {"rev-vdW-DF2": -0.75, "r²SCAN+rVV10": -0.79, "optB88-vdW": -0.82, "RPBE": -0.81, "range": "0.07 eV, 9% of their mean size (0.07 eV without RPBE)", "signs": "agree"}, "rates": {"about": "By transition-state theory, at kT/h over the highest in free energy of the top and the two sides, with no tunnelling, diffusion or count of equivalent paths. Where two fragments meet, a constant is per site, and is to be multiplied by both coverages. The adsorbate's atoms vibrate harmonically on a rigid slab, with imaginary modes and those under 50 cm⁻¹ raised to that, which understates the entropy of what is loosely bound.", "°C": [200, 300, 400], "forward": {"rev-vdW-DF2_zero_point_change_to_the_top_eV": -0.16, "rev-vdW-DF2_prefactor_over_the_top_at_300_°C_per_s": "6.3e+12", "log10_rate_constant_per_s": {"rev-vdW-DF2": [6.1, 7.3, 8.2], "r²SCAN+rVV10": [5.6, 6.9, 7.8], "optB88-vdW": [6.0, 7.2, 8.1], "RPBE": [7.0, 8.1, 8.8], "range": [1.4, 1.2, 1.0], "range_without_RPBE": [0.5, 0.4, 0.4]}}, "backward": {"rev-vdW-DF2_zero_point_change_to_the_top_eV": -0.02, "rev-vdW-DF2_prefactor_over_the_top_at_300_°C_per_s": "4.9e+12", "log10_rate_constant_per_s": {"rev-vdW-DF2": [-3.5, -0.6, 1.4], "r²SCAN+rVV10": [-4.5, -1.5, 0.7], "optB88-vdW": [-4.3, -1.3, 0.8], "RPBE": [-3.3, -0.4, 1.5], "range": [1.2, 1.1, 0.8], "range_without_RPBE": [1.0, 0.9, 0.7]}}, "from_the_gas": {"about": "Of an ideal gas that is trapped at every collision, and then either leaves or takes this step, on 15 sites a nm².", "collisions_per_site_and_s_at_10_Pa": [8100.0, 7300.0, 6800.0], "log10_chance_per_collision": {"rev-vdW-DF2": [0.0, 0.0, 0.0], "r²SCAN+rVV10": [0.0, 0.0, 0.0], "optB88-vdW": [0.0, 0.0, 0.0], "RPBE": [0.0, -0.1, -0.5], "range": [0.0, 0.1, 0.5], "range_without_RPBE": [0.0, 0.0, 0.0]}}}, "in_rev-vdW-DF2": {"apart": {"Hacac*": "C to 1 Sc (×3); H to 1 Sc; O to 1 Sc (×2)", "acac*": "O to 1 Sc (×2); C to 1 Sc (×2)", "H*": "H to 2 Sc"}, "along_the_path": {"before": {"eV_against_the_top_on_the_structures_mesh": -0.52, "parting_O14–H15_Å": 0.99, "bonded": "O to 1 Sc (×2); C to 1 Sc; C to 2 Sc"}, "top": {"eV_against_the_top_on_the_structures_mesh": 0.0, "parting_O14–H15_Å": 1.41, "bonded": "O to 1 Sc (×2); C to 1 Sc; C to 2 Sc; H to 1 Sc and 1 Si"}, "after": {"eV_against_the_top_on_the_structures_mesh": -0.6, "parting_O14–H15_Å": 2.42, "bonded": "C to 1 Sc (×2); O to 1 Sc (×2); H to 2 Sc and 1 Si"}}, "at_the_top": {"bonds_to_the_slab_Å": {"O6–Sc(s)": [2.0], "C7–Sc(s)": [2.47], "C9–Sc(s)": [2.4, 2.62], "O14–Sc(s)": [2.14], "H15–Si(s)": [1.78], "H15–Sc(s)": [2.12]}, "own_bonds_Å": {"C1–C5": 1.51, "C5–O6": 1.32, "C5–C7": 1.39, "C7–C9": 1.47, "C9–C10": 1.52, "C9–O14": 1.41}, "bader_charge_e": -1.83, "bader_charges_e": {"C1": 0.02, "C5": 0.62, "O6": -1.21, "C7": -0.21, "C9": 0.17, "C10": 0.02, "O14": -1.05}, "work_function_eV": {"clean": 2.93, "with_it": 3.39}, "d_band_centre_of_the_bonded_atoms_when_clean_eV": 1.38, "largest_move_of_a_slab_atom_Å": 0.37, "wavenumbers_cm-1": "1034i 77 91 113 133 173 182 211 256 274 307 344 357 416 474 481 572 643 750 788 811 895 963 996 1001 1017 1066 1119 1180 1206 1336 1344 1355 1398 1410 1419 1433 1507 2835 2897 2906 2960 2989 3013 3023", "structure_Å": "C1 0.00 0.00 3.25; H2 -0.17 -0.87 2.59; H3 0.58 -0.35 4.11; H4 -0.97 0.38 3.60; C5 0.80 1.05 2.51; O6 1.93 0.59 1.99; C7 0.37 2.37 2.53; H8 -0.58 2.49 3.07; C9 0.96 3.65 2.11; C10 0.36 4.84 2.85; H11 0.64 5.81 2.38; H12 0.73 4.88 3.89; H13 -0.74 4.81 2.86; O14 2.35 3.83 2.07; H15 2.73 3.10 0.92; Sc(s) 2.35 -0.20 0.19; Sc(s) -0.42 2.53 0.19; Sc(s) 1.85 4.92 0.29; Si(s) 2.21 2.42 -0.64"}}, "notes": ["No barrier was sought between the gas and its adsorbed state."], "run_times": ["a search for a fragment's poses with the learned potential PET-MAD (79 atoms): 836 s on 16 vCPUs (Intel Xeon).", "a search for a step's saddles with the learned potential PET-MAD (79 atoms): 1,184 s on 16 vCPUs (Intel Xeon).", "rev-vdW-DF2 search for a saddle and its ends in our DFT code, with the learned potential PET-MAD choosing the steps (79 atoms): 749 s on 16 vCPUs (AMD EPYC).", "rev-vdW-DF2 relaxation of a slab in our DFT code (64 atoms): 66 s on 16 vCPUs (Intel Xeon).", "rev-vdW-DF2 single point on a slab in our DFT code, with a search for lower electronic states, 3 runs (64 to 79 atoms): 26 to 447 s each on 16 vCPUs (AMD EPYC, Intel Xeon).", "r²SCAN+rVV10 single point on a slab in our DFT code, with a search for lower electronic states, 2 runs (64 to 79 atoms): 99 to 170 s each on 16 vCPUs (AMD EPYC).", "optB88-vdW single point on a slab in our DFT code, with a search for lower electronic states, 2 runs (64 to 79 atoms): 34 to 44 s each on 16 vCPUs (AMD EPYC).", "RPBE single point on a slab in our DFT code, with a search for lower electronic states, 2 runs (64 to 79 atoms): 48 to 102 s each on 16 vCPUs (Intel Xeon).", "searches for saddles and their ends with a learned potential, and not DFT (79 atoms): 7 s on one shared H100.", "rev-vdW-DF2 force constants of an adsorbate by finite differences in our DFT code, 3 runs (79 atoms): 447 to 1,381 s each on 16 vCPUs (AMD EPYC, Intel Xeon)."]}